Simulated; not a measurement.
{"formula": "Sr2RhIr3Ga4", "space_group": "P-4m2", "property": "plasma frequency and Fermi velocity", "method": {"name": "r²SCAN", "program": "The DFT code and BoltzTraP2 26.3.1", "known_error": "In our tests on 28 metals, its plasma frequencies missed the measured ones by 13% in the median and were mostly too high, most of all in the magnets Fe and FeSn, at 1.7 and 2.6 times the measured."}, "notes": ["BoltzTraP2 interpolated the bands from 660 irreducible k-points. The sums over the Fermi surface are at 300 K, without spin–orbit coupling. The plasma frequency is Drude's, unscreened. All electrons are taken to have one mean free path λ, which isn't calculated. Correlations that make electrons heavier are left out."], "structure": {"cell": {"a": 4.34, "c": 10.095}, "sites": [["Sr", "2g", 0, 0.5, 0.2414], ["Rh", "1a", 0, 0, 0], ["Ir", "1b", 0.5, 0.5, 0], ["Ir", "2g", 0, 0.5, 0.6263], ["Ga", "1c", 0.5, 0.5, 0.5], ["Ga", "1d", 0, 0, 0.5], ["Ga", "2g", 0, 0.5, 0.8783]], "relaxed_in": "r²SCAN", "starting_structure": "a calculated one from the Alexandria database"}, "values": {"plasma_frequency_eV": 3.62, "rms_fermi_velocity_1e5_m_per_s": 5.21, "resistivity_times_mean_free_path_1e-16_ohm_m2": 20.5, "lowest_plasma_frequency_eV": 2.38, "highest_plasma_frequency_eV": 4.1, "resistivity_times_mean_free_path_along_best_axis_1e-16_ohm_m2": 16.1, "resistivity_times_mean_free_path_along_worst_axis_1e-16_ohm_m2": 45.1}, "ground_state": {"method": "r²SCAN", "program": "dft", "energy_above_hull_meV_per_atom": 35, "magnetic_order": "none"}, "notes_on_the_results": {"notes": ["The plasma frequency is 4.10 eV in the ab plane and 2.38 along c, with a root mean square of 3.62. On their own k-mesh, these sums have 0.35 states per eV and atom at the Fermi level.", "The resistivity times λ is 16.1 × 10⁻¹⁶ Ω m² in the ab plane and 45.1 along c, with a harmonic mean of 20.5."]}, "run_times": {"this_property": ["r²SCAN single point with band energies (10 atoms, 256 k-points, bands at 50 k-points): 40 s on 4 vCPUs (Intel Xeon).", "r²SCAN single point with band energies, 6 runs (10 atoms, 256 k-points): from 17 s (bands at 276 k-points) to 31 s (bands at 320 k-points) on 16 vCPUs (AMD EPYC), summing to 2.6 min.", "BoltzTraP2, band interpolation and Boltzmann transport, 4 runs (10 atoms, 8 bands): from 4 s (50 irreducible k-points) to 7 s (660 irreducible k-points) on 4 vCPUs (AMD EPYC), summing to 21 s.", "Together these used 46 vCPU-minutes."]}}